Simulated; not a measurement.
{"formula": "SrCo2P4", "space_group": "I4/mmm", "property": "electric field gradients and quadrupole couplings", "method": {"name": "r²SCAN", "program": "dft", "known_error": "In our tests on 74 crystals, none a known magnet or with a U, 83 quadrupole couplings lay typically 10% from the measured ones, but small ones can be far off, and in four salts with nearly degenerate d orbitals Fe's Mössbauer splittings were mostly 1.6 to 3 times too large."}, "notes": ["The gradients are for atoms at rest. Vzz is the tensor's principal value of largest size. A coupling is the size of eQVzz/h, for the isotope's tabulated quadrupole moment Q (Stone, IAEA, INDC(NDS)-0833, 2021).", "The gradients are those of the magnetic state, whose order, uneven filling of the orbitals or slight distortion can give a site a gradient or an asymmetry that the structure's symmetry forbids. Where it makes a site's atoms differ, the largest is given. An NQR line leaves out the hyperfine field of that order, which would split it.", "The remaining notes are on the crystal's structure and ground state.", "r²SCAN puts the magnetic metals Cr, Fe and Co too low in energy beside many of their compounds, so one that has been made can seem unstable, most of all where that element is among its competing phases."], "caution": "Some of these results are doubtful; see the notes after them.", "structure": {"cell": {"a": 6.578, "c": 5.333}, "sites": [["Sr", "2a", 0, 0, 0], ["Co", "4d", 0, 0.5, 0.25], ["P", "8j", 0.2575, 0.5, 0]], "relaxed_in": "r²SCAN", "starting_structure": "a calculated one from the Alexandria database"}, "values": {"sites": {"Sr": {"Vzz_1e21_V_per_m2": -4.14, "asymmetry": 0.0, "isotope": "87Sr", "quadrupole_coupling_size_MHz": 30.5, "highest_NQR_line_MHz": 5.09}, "Co": {"Vzz_1e21_V_per_m2": 2.39, "asymmetry": 0.0, "Vzz_axis": "along c", "isotope": "59Co", "quadrupole_coupling_size_MHz": 24.3, "highest_NQR_line_MHz": 5.21}, "P": {"Vzz_1e21_V_per_m2": 7.06, "asymmetry": 0.67}}}, "ground_state": {"method": "r²SCAN", "program": "dft", "energy_above_hull_meV_per_atom": 57, "magnetic_order": "ferromagnetic", "kind_of_order_is_decided_in_this_method": false}, "notes_on_the_results": {"notes": ["By Löwdin's projections, Co's d orbitals hold 8.03 electrons, and dxy + dx²−y² − (dxz + dyz)/2 − dz² is +0.09, with z along the axis of Vzz. These counts move charge from anions to cations, so they compare only between sites with like neighbours, and to about 0.03 electron. A positive imbalance makes Vzz more positive, but uneven p orbitals, which aren't counted, often outweigh it.", "At Sr and P, a coarser mesh of k-points may change the gradient by up to a quarter, or by 0.04 × 10²¹ V/m² where it is small.", "The remaining notes are on the crystal's structure and ground state.", "The magnetic order is undecided, since the lowest states are too close to rank with confidence. DFT often gives a metal weak moments that the real one lacks, so this one's may not be real."]}, "run_times": {"this_property": ["r²SCAN single point with electric field gradients, 2 runs (7 atoms, spin-polarised): 25 s (12×12×12 k-mesh) and 42 s (16×16×16 k-mesh) on 16 vCPUs (AMD EPYC).", "r²SCAN single point (7 atoms, 768 k-points, spin-polarised): 45 s on 4 vCPUs (AMD EPYC).", "Together these used 21 vCPU-minutes."]}}